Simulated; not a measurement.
{"series": "Ions by the loss of Me from AlMeL (L neutral), in the gas", "what_changes": "the ligand L", "about": "These values are gathered from the members' own records, and the series may have further members that aren't given here. A pair of members is compared in the methods that have both. The methods disagree on it if two put it in opposite orders, each by more than any stated margin, and it's otherwise too close to tell if one is within that margin. Signs are counted likewise. A percentage is null where the mean size is within the margin. Agreement between methods doesn't show that they're right.", "quantities": [{"quantity": "the threshold at 0 K of dissociative attachment, with the electron on what is lost, in eV"}, {"quantity": "the threshold at 0 K of dissociative ionisation, in eV", "methods_and_checks": ["A threshold is the least energy that an electron has to bring for the parts at rest, with no barrier or resonance calculated, and a negative one means that the step gives out energy. Single points in PySCF, in a triple-zeta basis with diffuse functions (quadruple zeta for CCSD(T)), on ωB97X-D3(BJ) structures, with a shared spin–orbit shift and, unless the value is vertical, zero-point energy. A member may never have been made. Each ion has the lowest form that any start reached. Other isomers weren't searched for, and may lie lower. The check that follows covers only the members that are marked as within it. On 16 measured thresholds of dissociative ionisation (of halomethanes, three hydrides and three carbonyls), ωB97M-V is off by a mean of 0.25 eV (2.1%), which passes the limit of 3% that was set beforehand, as do its trends."], "members": [{"member": "e⁻ + AlMe(PH3) → Al(PH3)⁺ + CH3 + 2 e⁻ (L = PH3, phosphine)", "ωB97M-V": 8.14, "PBE0-D3(BJ)": 8.2, "r²SCAN-D4": 8.16, "B2GP-PLYP-D3(BJ)": 8.09, "CCSD(T)": 8.27}, {"member": "e⁻ + AlMe(AsH3) → Al(AsH3)⁺ + CH3 + 2 e⁻ (L = AsH3, arsine)", "ωB97M-V": 8.22, "PBE0-D3(BJ)": 8.28, "r²SCAN-D4": 8.23, "B2GP-PLYP-D3(BJ)": 8.18, "CCSD(T)": 8.34}, {"member": "e⁻ + AlMe(NH3) → Al(NH3)⁺ + CH3 + 2 e⁻ (L = NH3, ammine)", "ωB97M-V": 7.76, "PBE0-D3(BJ)": 7.89, "r²SCAN-D4": 7.85, "B2GP-PLYP-D3(BJ)": 7.77, "CCSD(T)": 7.92}, {"member": "e⁻ + AlMe(NMe3) → Al(NMe3)⁺ + CH3 + 2 e⁻ (L = NMe3, trimethylamine)", "ωB97M-V": 7.47, "PBE0-D3(BJ)": 7.55, "r²SCAN-D4": 7.51, "B2GP-PLYP-D3(BJ)": 7.42, "CCSD(T)": 7.6}, {"member": "e⁻ + AlMe(OH2) → Al(OH2)⁺ + CH3 + 2 e⁻ (L = OH2, aqua)", "ωB97M-V": 7.91, "PBE0-D3(BJ)": 8.07, "r²SCAN-D4": 8.03, "B2GP-PLYP-D3(BJ)": 7.93, "CCSD(T)": 8.09}], "agreement": {"margin": 0.05, "all methods": {"on_each_member's_sign": {"agree": 5, "disagree": 0}, "on_each_pair's_order": {"agree": 10, "disagree": 0}}, "PBE0-D3(BJ) against ωB97M-V": {"on_each_member's_sign": {"agree": 5, "disagree": 0}, "on_each_pair's_order": {"agree": 10, "disagree": 0}, "mean_difference": 0.098, "mean_absolute_difference_as_percent_of_the_mean_size": 1.2, "mean_absolute_difference_in_changes_between_members_as_percent_of_their_mean_size": 14.4}, "r²SCAN-D4 against ωB97M-V": {"on_each_member's_sign": {"agree": 5, "disagree": 0}, "on_each_pair's_order": {"agree": 10, "disagree": 0}, "mean_difference": 0.056, "mean_absolute_difference_as_percent_of_the_mean_size": 0.7, "mean_absolute_difference_in_changes_between_members_as_percent_of_their_mean_size": 15.4}, "B2GP-PLYP-D3(BJ) against ωB97M-V": {"on_each_member's_sign": {"agree": 5, "disagree": 0}, "on_each_pair's_order": {"agree": 10, "disagree": 0}, "mean_difference": -0.022, "mean_absolute_difference_as_percent_of_the_mean_size": 0.4, "mean_absolute_difference_in_changes_between_members_as_percent_of_their_mean_size": 10.6}, "CCSD(T) against ωB97M-V": {"on_each_member's_sign": {"agree": 5, "disagree": 0}, "on_each_pair's_order": {"agree": 10, "disagree": 0}, "mean_difference": 0.144, "mean_absolute_difference_as_percent_of_the_mean_size": 1.8, "mean_absolute_difference_in_changes_between_members_as_percent_of_their_mean_size": 8.0}}}, {"quantity": "the threshold at 0 K of dissociative attachment, with the electron on what remains, in eV"}]}